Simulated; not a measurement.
{"step": "Ti(CH3)Cl3* → Ti(CH2)Cl3* + H*", "face": "TiN(100)", "about": "Part of a network of reactions for the thermal atomic layer deposition of TiN on itself. The slab was cut from the crystal at rev-vdW-DF2's lattice (a = 4.230 Å), and is 6.4 Å thick, with its lowest 50% of atoms held and N and Ti outermost. In rev-vdW-DF2 it had the lowest surface energy of 6 endings with the film's own formula, of 6 low-index faces that aren't polar, each in its smallest cell. In rev-vdW-DF2's tests of this slab with Cl, CO and an adatom, a finer k-mesh than the energies' moved an energy of adsorption by up to 0.03 eV (1.4%), a wider cell (where the site was the same) by 0.010 eV (0.5%), and more held layers by 0.12 eV (6.2%), where the percentages are of those energies' mean size. Its low work function can bring the program's warning of density in the vacuum, but 7.5 Å more vacuum moved the energies of NH₃, NH₂ and Br by under 0.001 eV (0.1% of their binding). Vibrations are taken on a rigid slab, so by the reduced mass the stretch of a bond to one of its N, other than H's, can be a quarter or more too low.", "method": "Plane-wave PAW DFT in our DFT code. rev-vdW-DF2 made the structures and vibrations, from starts that learned potentials proposed, and r²SCAN+rVV10, optB88-vdW and RPBE are single points on those structures. optB88-vdW is close kin to rev-vdW-DF2, so their agreement shows little, and RPBE has no dispersion, so it binds large fragments too weakly. A star marks what is adsorbed. Each fragment is alone in its cell on a clean face, where a film that grows is crowded and rough. Energies are electronic, with no zero-point energy unless they say so. The slab is Ti48N48, with its lowest 48 atoms held, in a cell of 1.07 nm² by 22.5 Å, with a dipole correction. Its k-mesh is 2×2 shifted for structures and 3×3 for energies, which are extrapolated from a Gaussian smearing of 0.2 eV. Each energy had a search for lower electronic states. rev-vdW-DF2's also tested for a magnet, and the other methods have spin only where it found one. Wavenumbers are with the slab held still, so by the reduced mass the stretch of a bond to one of its atoms is too low, by up to about half where that atom is much the lighter. Reactants and products are each at their lowest found, and apart, from runs that aren't among those timed here. For a metal complex that any cycle doses, a whole silane, H2, O2, O3 and N2O, that is only among the forms in which it lands from the gas. Free molecules and solids were relaxed in rev-vdW-DF2 too, in cells and meshes of their own, and each method has one cutoff for them and the slab. Atoms count as bonded within 1.22 times the sum of their covalent radii plus 0.1 Å, and hollows of different stacking aren't told apart.", "search": "The learned potential PET-MAD began 18 scans and 40 guesses with the bonds half made, and refined the lowest, which it also tried at 24 other places. Another learned potential climbed from 32 copies of the lowest tops. DFT tried 1 of the lowest paths, and a lower one may exist. Moves between sites and conformers are taken to be faster than the step. One calculator jumped between all these structures, which is the likely cause of any warning on its trajectory's energy.", "known_errors": ["Against 15 barriers of small molecules on Ru, Rh, Ir and NiAl, derived from measurements (three are those of functionals that match molecular beams, one of them RPBE), the mean absolute error was 0.41 eV (46% of the mean size) in rev-vdW-DF2, 0.50 (55%) in r²SCAN+rVV10, 0.35 (39%) in optB88-vdW and 0.16 (18%) in RPBE. On average rev-vdW-DF2 put the 7 from the gas 0.56 eV (77%) too low, the 5 splittings on the surface 0.29 eV (31%) too low and the 3 recombinations 0.28 eV (22%) too high. In rev-vdW-DF2, 29 differences between them of over 0.2 eV (0.87 on average) were 58% off, and 86% had the right sign. So rev-vdW-DF2 missed our pass mark (0.2 eV and 25%, with differences under 50% off and 85% right in sign). RPBE met it. Trends between faces are barely tested. No measured case had a halogen, a precursor or a large ligand, or was on Mo or a silicide.", "In all 26 whole reactions that were checked against tabulated enthalpies (of metal halides, carbonyls and RuO₄), all four methods put the way from the gaseous precursor to the film too far uphill, by a mean 1.6 to 1.9 eV a molecule (47% to 57% of the mean size). Their spread doesn't show this error, and how it's shared among the steps is unknown.", "A random 162 steps were searched again on PET-MAD alone, about three times as hard and from another seed. In rev-vdW-DF2 its top was over 0.1 eV lower (about 14% of a typical barrier) in 24, and that much higher in 11. Only 10 of the lower ones were converged saddles that lead to the products, and those were at most 0.5 eV lower.", "As a test of the program alone, VASP made r²SCAN+rVV10 single points on the same structures for 1099 steps of smaller fragments without spin. Its barriers differed from our DFT code's by a mean 0.004 eV (0.6% of their mean size), and by at most 0.03."], "outcome": "The top is a saddle that was converged on DFT's forces, with a negative curvature along its mode. DFT relaxations from its two sides gave the structures before and after it. Those could stop at 0.05 eV/Å, so either may be a shelf and no true minimum.", "top_above_the_reactants_eV": {"rev-vdW-DF2": 1.39, "r²SCAN+rVV10": 1.42, "optB88-vdW": 1.44, "RPBE": 1.44, "range": "0.05 eV, 4% of their mean size (0.05 eV without RPBE)"}, "top_above_the_free_molecule_eV": {"rev-vdW-DF2": -2.06, "r²SCAN+rVV10": -2.51, "optB88-vdW": -2.15, "RPBE": -0.19, "range": "2.32 eV, 134% of their mean size (0.45 eV without RPBE)", "signs": "agree"}, "reaction_energy_eV": {"rev-vdW-DF2": 1.05, "r²SCAN+rVV10": 0.87, "optB88-vdW": 0.95, "RPBE": 0.99, "range": "0.18 eV, 19% of their mean size (0.18 eV without RPBE)", "signs": "agree"}, "rates": {"about": "By transition-state theory, at kT/h over the highest in free energy of the top and the two sides, with no tunnelling, diffusion or count of equivalent paths. Where two fragments meet, a constant is per site, and is to be multiplied by both coverages. The adsorbate's atoms vibrate harmonically on a rigid slab, with imaginary modes and those under 50 cm⁻¹ raised to that, which understates the entropy of what is loosely bound.", "°C": [200, 300, 400], "forward": {"rev-vdW-DF2_zero_point_change_to_the_top_eV": -0.13, "rev-vdW-DF2_prefactor_over_the_top_at_300_°C_per_s": "2.9e+12", "log10_rate_constant_per_s": {"rev-vdW-DF2": [-1.0, 1.4, 3.1], "r²SCAN+rVV10": [-1.3, 1.1, 2.8], "optB88-vdW": [-1.6, 0.9, 2.6], "RPBE": [-1.5, 0.9, 2.7], "range": [0.6, 0.5, 0.5], "range_without_RPBE": [0.6, 0.5, 0.5]}}, "backward": {"rev-vdW-DF2_zero_point_change_to_the_top_eV": 0.03, "rev-vdW-DF2_prefactor_over_the_top_at_300_°C_per_s": "4.2e+12", "log10_rate_constant_per_s": {"rev-vdW-DF2": [8.7, 9.4, 9.9], "r²SCAN+rVV10": [6.5, 7.6, 8.3], "optB88-vdW": [7.1, 8.0, 8.7], "RPBE": [7.5, 8.4, 9.0], "range": [2.2, 1.8, 1.6], "range_without_RPBE": [2.2, 1.8, 1.6]}}, "from_the_gas": {"about": "Of an ideal gas that is trapped at every collision, and then either leaves or takes this step, on 15 sites a nm².", "collisions_per_site_and_s_at_10_Pa": [6200.0, 5600.0, 5200.0], "log10_chance_per_collision": {"rev-vdW-DF2": [0.0, 0.0, 0.0], "r²SCAN+rVV10": [0.0, 0.0, 0.0], "optB88-vdW": [0.0, 0.0, 0.0], "RPBE": [-4.1, -4.5, -4.7], "range": [4.1, 4.5, 4.7], "range_without_RPBE": [0.0, 0.0, 0.0]}}}, "in_rev-vdW-DF2": {"apart": {"Ti(CH3)Cl3*": "Ti to 1 N and 4 Ti; C to 1 Ti; Cl to 1 Ti (×3)", "Ti(CH2)Cl3*": "Ti to 1 N and 4 Ti; C to 1 Ti; Cl to 1 Ti (×3)", "H*": "H to 1 Ti"}, "along_the_path": {"before": {"eV_against_the_top_on_the_structures_mesh": -1.32, "parting_C2–H3_Å": 1.11, "bonded": "Ti to 1 N and 4 Ti; C to 1 Ti; Cl to 1 Ti (×3)"}, "top": {"eV_against_the_top_on_the_structures_mesh": 0.0, "parting_C2–H3_Å": 1.72, "bonded": "Ti to 1 N and 4 Ti; C to 1 Ti; H to 1 N and 1 Ti; Cl to 1 Ti (×3)"}, "after": {"eV_against_the_top_on_the_structures_mesh": -0.05, "parting_C2–H3_Å": 2.08, "bonded": "Ti to 1 N and 4 Ti; C to 1 Ti; H to 1 N and 1 Ti; Cl to 1 Ti (×3)"}}, "at_the_top": {"bonds_to_the_slab_Å": {"Ti1–N(s)": [1.96], "Ti1–Ti(s)": [2.84, 3.01, 3.02, 3.08], "C2–Ti(s)": [2.2], "H3–N(s)": [1.22], "H3–Ti(s)": [1.91], "Cl6–Ti(s)": [2.52], "Cl7–Ti(s)": [2.51], "Cl8–Ti(s)": [2.52]}, "own_bonds_Å": {"Ti1–C2": 2.13, "C2–H4": 1.1, "C2–H5": 1.1, "Ti1–Cl6": 2.38, "Ti1–Cl7": 2.48, "Ti1–Cl8": 2.38}, "bader_charge_e": -0.79, "bader_charges_e": {"Ti1": 1.72, "C2": -0.81, "H3": 0.29, "H4": -0.0, "H5": -0.0, "Cl6": -0.66, "Cl7": -0.68, "Cl8": -0.66}, "work_function_eV": {"clean": 3.17, "with_it": 4.33}, "d_band_centre_of_the_bonded_atoms_when_clean_eV": 0.79, "largest_move_of_a_slab_atom_Å": 0.16, "wavenumbers_cm-1": "937i 84 100 102 151 162 174 183 189 230 250 253 335 349 421 510 521 600 769 1006 1278 1540 2916 2988", "structure_Å": "Ti1 0.00 0.00 2.03; C2 -2.08 -0.42 2.17; H3 -3.42 -0.69 1.12; H4 -2.60 0.40 2.70; H5 -2.24 -1.37 2.70; Cl6 -0.40 2.30 2.48; Cl7 2.39 0.48 2.50; Cl8 0.52 -2.28 2.48; Ti(s) -0.29 2.18 -0.03; Ti(s) 2.27 0.47 0.00; Ti(s) -1.92 -0.38 -0.02; Ti(s) 0.58 -2.12 -0.03; N(s) 0.15 0.03 0.07; N(s) -4.04 -0.81 0.08"}}, "run_times": ["a search for a fragment's poses with the learned potential PET-MAD (104 atoms): 824 s on 16 vCPUs (Intel Xeon).", "a search for a step's saddles with the learned potential PET-MAD (104 atoms): 768 s on 16 vCPUs (AMD EPYC).", "rev-vdW-DF2 search for a saddle and its ends in our DFT code, with the learned potential PET-MAD choosing the steps (104 atoms): 457 s on 16 vCPUs (AMD EPYC).", "rev-vdW-DF2 relaxation of a slab in our DFT code (96 atoms): 72 s on 16 vCPUs (Intel Xeon).", "rev-vdW-DF2 single point on a slab in our DFT code, with a search for lower electronic states, 3 runs (96 to 104 atoms): 50 to 372 s each on 16 vCPUs (AMD EPYC, Intel Xeon).", "r²SCAN+rVV10 single point on a slab in our DFT code, with a search for lower electronic states, 2 runs (96 to 104 atoms): 131 to 179 s each on 16 vCPUs (AMD EPYC).", "optB88-vdW single point on a slab in our DFT code, with a search for lower electronic states, 2 runs (96 to 104 atoms): 59 to 105 s each on 16 vCPUs (AMD EPYC, Intel Xeon).", "RPBE single point on a slab in our DFT code, with a search for lower electronic states, 2 runs (96 to 104 atoms): 47 to 90 s each on 16 vCPUs (AMD EPYC, Intel Xeon).", "searches for saddles and their ends with a learned potential, and not DFT (104 atoms): 15 s on one shared H100.", "rev-vdW-DF2 force constants of an adsorbate by finite differences in our DFT code, 2 runs (104 atoms): 354 to 474 s each on 16 vCPUs (AMD EPYC, Intel Xeon)."]}